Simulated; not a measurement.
{"formula": "LaCl3", "space_group": "P6_3/m", "property": "Seebeck coefficient against doping and temperature", "of": {"carriers": "holes"}, "method": {"name": "Boltzmann equation at a constant relaxation time, on r²SCAN's bands with spin–orbit coupling and without rVV10", "program": "The DFT code and BoltzTraP2 26.3.1", "known_error": "In our only tests with gaps over 1 eV in r²SCAN, on three oxides and TiCoSb, whose gaps reach 2.2 eV, it fell short of all 14 measured coefficients, typically by a third."}, "notes": ["BoltzTraP2 interpolated the bands from 41 k-points that symmetry leaves distinct, and misses further points near the edges by about 2 meV.", "Each mass is that of one parabolic band with as many holes and the same conductivity or Seebeck coefficient.", "The values without an axis are for grains of all orientations side by side.", "While one sign of carrier conducts, the coefficient depends on how the relaxation time changes with energy, and not on its length. The second set of values has scattering in proportion to the density of states, which in doped crystals missed measurements by more, nearly always falling short, and sometimes had the wrong sign.", "Doping only moves the Fermi level in the static crystal's bands, which is crude at 10²¹ per cm³. Phonon drag and polarons are left out, and whether the crystal can be so doped or so heated isn't calculated.", "The remaining notes are on the crystal's structure and ground state.", "The gap of a halide in r²SCAN+rVV10 is typically 25 to 35% too narrow, by our tests."], "caution": "Some of these results are doubtful; see the notes after them.", "values": {"net_doping_per_cm3": [1e+18, 1e+19, 1e+20, 1e+21], "seebeck_coefficient_microvolt_per_K": {"300 K": [709, 511, 315, 130], "600 K": [787, 589, 391, 198], "900 K": [831, 633, 435, 239]}, "seebeck_coefficient_with_scattering_by_density_of_states_microvolt_per_K": {"300 K": [606, 409, 225, 86], "600 K": [730, 531, 335, 154], "900 K": [788, 589, 392, 201]}, "seebeck_coefficient_by_axis_microvolt_per_K": {"a": {"300 K": [706, 508, 313, 126], "600 K": [782, 584, 386, 193], "900 K": [829, 630, 432, 237]}, "c": {"300 K": [712, 514, 318, 134], "600 K": [793, 594, 397, 204], "900 K": [834, 635, 437, 241]}}, "conductivity_over_relaxation_time_1e18_per_ohm_m_s": {"300 K": [0.0085, 0.085, 0.83, 7.3], "600 K": [0.0062, 0.062, 0.62, 5.7], "900 K": [0.005, 0.05, 0.49, 4.7]}, "conductivity_over_relaxation_time_by_axis_1e18_per_ohm_m_s": {"a": {"300 K": [0.0068, 0.068, 0.67, 5.8], "600 K": [0.0049, 0.049, 0.48, 4.4], "900 K": [0.0038, 0.038, 0.38, 3.5]}, "c": {"300 K": [0.012, 0.12, 1.2, 10], "600 K": [0.009, 0.09, 0.89, 8.3], "900 K": [0.0073, 0.073, 0.73, 6.9]}}, "fermi_level_below_the_valence_band_top_eV": {"300 K": [-0.14, -0.08, -0.02, 0.06], "600 K": [-0.35, -0.23, -0.11, 0.02], "900 K": [-0.58, -0.4, -0.22, -0.03]}, "conductivity_mass_in_electron_masses": {"300 K": [3.3, 3.3, 3.4, 3.9], "600 K": [4.5, 4.5, 4.6, 5.0], "900 K": [5.7, 5.7, 5.7, 6.0]}, "seebeck_mass_in_electron_masses": {"300 K": [5.3, 5.3, 5.3, 5.0], "600 K": [4.9, 4.9, 4.9, 4.7], "900 K": [4.5, 4.6, 4.5, 4.5]}, "highest_power_factor_over_relaxation_time_1e10_W_per_m_K2_s": {"300 K": 13, "600 K": 22, "900 K": 27}, "doping_at_that_power_factor_per_cm3": {"300 K": 6e+20, "600 K": 1e+21, "900 K": 1e+21}, "seebeck_coefficient_at_that_power_factor_microvolt_per_K": {"300 K": 171, "600 K": 198, "900 K": 239}, "gap_of_these_bands_eV": 4.34}, "structure": {"cell": {"a": 7.461, "c": 4.37}, "sites": [["La", "2c", "1/3", "2/3", 0.25], ["Cl", "6h", 0.3861, 0.0859, 0.25]], "relaxed_in": "r²SCAN+rVV10", "starting_structure": "a calculated one from the Materials Project"}, "ground_state": {"method": "r²SCAN+rVV10", "program": "dft", "energy_above_hull_meV_per_atom": 0, "magnetic_order": "none"}, "notes_on_the_results": {"notes": ["The bands have a gap of 4.34 eV, against a gap of 4.42 eV without spin–orbit coupling. r²SCAN puts empty f bands too low and filled ones too high, so these results would be unreliable if the narrow f bands of La lay near a band edge, which this calculation doesn't tell.", "Within 0.3 eV of their top, the valence bands have maxima at Γ (one valley), at Γ (one valley, 0.03 eV lower), at M (3 valleys, 0.04 eV lower) and at Γ (one valley, 0.21 eV lower). Valleys with a barrier of under 15 meV between them count as one.", "The highest power factor is sought among the dopings of 10¹⁷ to 10²¹ per cm³ that give the coefficient the carriers' own sign, and leave the Fermi level within 0.5 eV of the gap. At 600 and 900 K it is still rising at one of those limits.", "The remaining notes are on the crystal's structure and ground state.", "Learned potentials relaxed some other structures of this formula and put them higher, and DFT didn't calculate them, so one may still be lower."]}, "run_times": {"this_property": ["r²SCAN single point, 2 runs (8 atoms): 5 s (54 k-points) and 7 s (225 k-points) on 4 vCPUs (AMD EPYC).", "r²SCAN single point with band energies, 2 runs (8 atoms, 54 k-points): 6 s (bands at 13 k-points) and 10 s (bands at 50 k-points) on 4 vCPUs (AMD EPYC).", "r²SCAN+SOC single point with band energies, 2 runs (8 atoms, 54 k-points): 8 s (bands at 25 k-points) and 8 s (bands at 56 k-points) on 16 vCPUs (AMD EPYC).", "BoltzTraP2, band interpolation and Boltzmann transport (8 atoms, 16 bands, 41 irreducible k-points): 6 s on 4 vCPUs (Intel Xeon).", "BoltzTraP2, band interpolation and search for valleys (8 atoms, 16 bands, 41 irreducible k-points): 3 s on 4 vCPUs (Intel Xeon).", "Together these used 6.7 vCPU-minutes."]}}